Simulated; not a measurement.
{"formula": "PbZrO3", "space_group": "Pba2", "property": "phonon spectrum", "method": {"name": "harmonic phonons by finite displacements in r²SCAN", "program": "Our DFT code for the forces and phonopy 4.13 for the interpolation, with our own scripts for the force constants and sums", "known_error": "In our tests of r²SCAN, 11 of 136 crystals with a measured structure had an imaginary mode, and in 7 crystals whose lowest mode was at 20i to 73i cm⁻¹, VASP's lay within 9 cm⁻¹ of it."}, "notes": ["The force constants are from frozen waves at 8 distinct wavevectors, on a superlattice that is at least 8 Å across.", "The LO–TO splitting is from Born charges and ε∞ found by perturbation theory in our DFT code with r²SCAN.", "The optical frequencies at Γ are without the shift of the longitudinal modes.", "The zone's boundary is listed only where a wave doubles the cell.", "The dispersion's lines are in the reciprocal axes of the conventional cell, and run from Γ up to the wave that doubles the primitive cell. A point with * is interpolated, which is least sure for the lowest branches, and can make a real mode imaginary. At ζ = 0 the longitudinal modes have their shift for that direction. On a superlattice under 10 Å across, a low mode with * can be off by half or more, as one was in our test of HfVGe. A mode with * that lies below the lowest calculated one may be the interpolation's own error.", "A negative frequency is an imaginary one.", "Wavevectors q are in the reciprocal axes of the conventional cell.", "The vibrations are calculated without spin–orbit coupling, which can shift them with such heavy atoms.", "The remaining notes are on the crystal's structure and ground state.", "The gap in r²SCAN is typically 20 to 30% too narrow, by our tests.", "With spin–orbit coupling a gap in r²SCAN is usually too narrow, so it needn't be nearer the real one than the gap without."], "caution": "Some of these results are doubtful; see the notes after them.", "values": {"has_imaginary_modes": true, "most_imaginary_frequency_cm-1": -15, "most_imaginary_at": "q = (1/2, 0, 1/2)", "highest_frequency_cm-1": 796, "optical_frequencies_at_gamma_cm-1": [11, 26, 27, 46, 51, 54, 57, 59, 78, 81, 87, 96, 104, 122, 123, 144, 154, 171, 182, 182, 185, 194, 206, 208, 208, 211, 222, 232, 237, 248, 250, 251, 269, 274, 291, 292, 298, 300, 308, 314, 334, 336, 374, 414, 425, 484, 493, 493, 510, 510, 540, 547, 549, 560, 692, 760, 769], "highest_longitudinal_frequency_at_gamma_cm-1": 777, "frequencies_at_zone_boundary_cm-1": {"q = (1/2, 0, 1/2)": [-15, -15, 31, 31, 35, 35, 52, 52, 63, 63, 78, 78, 83, 83, 127, 127, 140, 140, 153, 153, 164, 164, 199, 199, 217, 217, 233, 233, 252, 252, 266, 266, 275, 275, 284, 284, 299, 299, 312, 312, 324, 324, 335, 335, 414, 414, 426, 426, 472, 472, 516, 516, 534, 534, 578, 578, 749, 749, 776, 776], "q = (0, 0, 1/2)": [-14, 23, 26, 33, 43, 48, 48, 60, 65, 67, 76, 87, 89, 94, 104, 112, 118, 129, 141, 170, 170, 174, 185, 199, 215, 224, 227, 233, 242, 242, 260, 265, 271, 277, 279, 286, 288, 288, 302, 308, 319, 326, 336, 351, 382, 404, 407, 444, 472, 494, 521, 522, 527, 532, 575, 580, 706, 747, 776, 796], "q = (1/2, 0, 0)": [17, 17, 34, 34, 52, 52, 68, 68, 74, 74, 86, 86, 108, 108, 122, 122, 128, 128, 145, 145, 179, 179, 196, 196, 205, 205, 213, 213, 223, 223, 225, 225, 248, 248, 259, 259, 271, 271, 293, 293, 324, 324, 331, 331, 417, 417, 431, 431, 482, 482, 511, 511, 520, 520, 550, 550, 677, 677, 754, 754], "q = (0, 1/2, 1/2)": [18, 18, 39, 39, 47, 47, 56, 56, 60, 60, 75, 75, 90, 90, 121, 121, 139, 139, 142, 142, 172, 172, 188, 188, 206, 206, 239, 239, 256, 256, 265, 265, 272, 272, 280, 280, 286, 286, 301, 301, 324, 324, 343, 343, 391, 391, 424, 424, 489, 489, 520, 520, 530, 530, 578, 578, 722, 722, 790, 790], "q = (1/2, 1/2, 1/2)": [21, 21, 23, 23, 39, 39, 47, 47, 75, 75, 76, 76, 87, 87, 111, 111, 148, 148, 167, 167, 167, 167, 184, 184, 210, 210, 229, 229, 262, 262, 263, 263, 279, 279, 284, 284, 302, 302, 303, 303, 329, 329, 332, 332, 418, 418, 423, 423, 478, 478, 509, 509, 536, 536, 578, 578, 749, 749, 776, 776], "q = (1/2, 1/2, 0)": [27, 27, 31, 31, 59, 59, 63, 63, 75, 75, 83, 83, 115, 115, 120, 120, 139, 139, 143, 143, 180, 180, 187, 187, 202, 202, 211, 211, 220, 220, 235, 235, 244, 244, 254, 254, 276, 276, 292, 292, 326, 326, 328, 328, 414, 414, 434, 434, 494, 494, 504, 504, 522, 522, 544, 544, 676, 676, 754, 754], "q = (0, 1/2, 0)": [33, 33, 35, 35, 49, 49, 51, 51, 66, 66, 72, 72, 83, 83, 99, 99, 133, 133, 139, 139, 165, 165, 191, 191, 201, 201, 209, 209, 226, 226, 247, 247, 250, 250, 272, 272, 285, 285, 303, 303, 319, 319, 324, 324, 378, 378, 419, 419, 491, 491, 510, 510, 538, 538, 548, 548, 681, 681, 770, 770]}, "dispersion_cm-1": {"(ζ, 0, 0)": {"ζ = 0": [0, 0, 0, 11, 26, 29, 46, 51, 57, 59, 71, 78, 81, 87, 96, 116, 122, 123, 144, 156, 174, 182, 183, 185, 194, 206, 207, 211, 222, 225, 232, 237, 249, 250, 268, 269, 291, 292, 297, 298, 308, 314, 334, 336, 364, 414, 415, 425, 484, 493, 509, 510, 522, 547, 547, 560, 643, 692, 769, 777], "ζ = 1/4*": [15, 15, 33, 36, 46, 47, 50, 60, 62, 71, 77, 81, 89, 100, 105, 119, 132, 137, 141, 151, 165, 179, 183, 199, 200, 207, 208, 212, 214, 222, 238, 239, 244, 248, 259, 263, 279, 286, 292, 299, 308, 328, 331, 331, 392, 416, 423, 429, 484, 498, 499, 512, 519, 533, 549, 551, 658, 688, 762, 766], "ζ = 1/2": [17, 17, 34, 34, 52, 52, 68, 68, 74, 74, 86, 86, 108, 108, 122, 122, 128, 128, 145, 145, 179, 179, 196, 196, 205, 205, 213, 213, 223, 223, 225, 225, 248, 248, 259, 259, 271, 271, 293, 293, 324, 324, 331, 331, 417, 417, 431, 431, 482, 482, 511, 511, 520, 520, 550, 550, 677, 677, 754, 754]}, "(0, ζ, 0)": {"ζ = 0": [0, 0, 0, 26, 27, 46, 49, 54, 57, 59, 69, 78, 81, 96, 104, 106, 123, 129, 145, 154, 171, 182, 183, 185, 206, 207, 208, 211, 213, 232, 237, 249, 250, 251, 269, 274, 291, 292, 298, 300, 302, 308, 334, 336, 374, 376, 416, 425, 489, 493, 509, 510, 536, 540, 547, 549, 671, 692, 760, 777], "ζ = 1/4*": [20, 21, 31, 37, 37, 47, 49, 54, 57, 62, 70, 76, 79, 91, 99, 110, 124, 130, 144, 152, 161, 177, 188, 188, 203, 205, 207, 210, 221, 228, 241, 248, 249, 257, 265, 279, 281, 291, 300, 304, 308, 311, 330, 333, 376, 377, 416, 423, 490, 492, 510, 510, 537, 540, 547, 548, 674, 688, 763, 775], "ζ = 1/2": [33, 33, 35, 35, 49, 49, 51, 51, 66, 66, 72, 72, 83, 83, 99, 99, 133, 133, 139, 139, 165, 165, 191, 191, 201, 201, 209, 209, 226, 226, 247, 247, 250, 250, 272, 272, 285, 285, 303, 303, 319, 319, 324, 324, 378, 378, 419, 419, 491, 491, 510, 510, 538, 538, 548, 548, 681, 681, 770, 770]}, "(0, 0, ζ)": {"ζ = 0": [0, 0, 0, 11, 27, 33, 46, 51, 54, 57, 63, 78, 81, 87, 104, 119, 122, 123, 144, 154, 171, 182, 184, 186, 194, 206, 207, 208, 212, 222, 232, 248, 250, 251, 269, 274, 291, 292, 295, 300, 308, 314, 318, 336, 374, 414, 415, 425, 484, 493, 493, 510, 536, 540, 549, 560, 668, 692, 760, 769], "ζ = 1/4*": [-23, 22, 38, 41, 42, 43, 51, 61, 62, 66, 68, 79, 84, 99, 119, 122, 123, 124, 160, 165, 174, 191, 197, 199, 207, 212, 213, 218, 227, 227, 227, 244, 249, 255, 265, 280, 283, 287, 299, 301, 308, 334, 337, 358, 393, 398, 408, 431, 478, 497, 514, 520, 532, 537, 566, 567, 686, 715, 763, 779], "ζ = 1/2": [-14, 23, 26, 33, 43, 48, 48, 60, 65, 67, 76, 87, 89, 94, 104, 112, 118, 129, 141, 170, 170, 174, 185, 199, 215, 224, 227, 233, 242, 242, 260, 265, 271, 277, 279, 286, 288, 288, 302, 308, 319, 326, 336, 351, 382, 404, 407, 444, 472, 494, 521, 522, 527, 532, 575, 580, 706, 747, 776, 796]}}, "density_of_states": {"bin_width_cm-1": 40, "percent_of_modes": [6, 12, 6, 8, 8, 9, 10, 8, 5, 2, 5, 1, 6, 5, 2, 0, 1, 2, 2, 3], "percent_imaginary": 0.2}, "mean_frequency_cm-1": null, "zero_point_energy_meV_per_atom": null, "vibrational_entropy_J_per_K_mol_atoms": null, "isochoric_heat_capacity_J_per_K_mol_atoms": null}, "structure": {"cell": {"a": 5.948, "b": 11.8, "c": 4.185}, "sites": [["Pb", "4c", 0.1912, 0.1344, 0], ["Zr", "4c", 0.2386, 0.3781, 0.4515], ["O", "2a", 0, 0, 0.3893], ["O", "2b", 0, 0.5, 0.4171], ["O", "4c", 0.0307, 0.2394, 0.4129], ["O", "4c", 0.2162, 0.8655, 0.9325]], "relaxed_in": "r²SCAN", "starting_structure": "a calculated one from the Materials Project"}, "ground_state": {"method": "r²SCAN", "program": "our DFT code", "energy_above_hull_meV_per_atom": 37, "magnetic_order": "none"}, "notes_on_the_results": {"notes": ["There are imaginary modes at 2 of the 8 wavevectors that were calculated. The lowest calculated mode is 15i cm⁻¹ at q = (1/2, 0, 1/2). It has 77% of its kinetic energy on Pb and 22% on O. O moves furthest. So the crystal would probably distort at 0 K, unless zero-point motion prevents it. Heat can make such a structure stable, which harmonic phonons can't show.", "The sums over the modes don't count as values, since they need every mode to be real. With every imaginary mode, which is 0.2% of all, taken as a real one of the same size, the sums over the zone give a mean frequency of 275 cm⁻¹, a zero-point energy of 51.2 meV per atom, and at 298 K an entropy of 28.3 and a heat capacity of 20.8 J/(K·mol of atoms). The lowest gap in the spectrum runs from 444 to 472 cm⁻¹.", "The remaining notes are on the crystal's structure and ground state.", "The crystal's relaxation began in space group Pba2 with 40 atoms in the primitive cell, and ended within 0.03 Å of a smaller cell in that group."]}, "run_times": {"this_property": ["Our DFT code, r²SCAN single point, 33 runs (20 atoms, 48 k-points): 25 to 32 s each on 4 vCPUs (AMD EPYC), summing to 16 min.", "Our DFT code, r²SCAN single point, 106 runs (40 atoms, 24 k-points): 11 to 38 s each on 16 vCPUs (AMD EPYC), summing to 31 min.", "Our DFT code, r²SCAN DFPT permittivity and Born charges with their ground state (20 atoms, 32 k-points, further k-points of its own for the field's response): 15 s on 16 vCPUs (AMD EPYC).", "phonopy, phonon spectrum and thermal properties from given force constants (20 atoms): 4 s on 4 vCPUs (AMD EPYC).", "phonopy, phonon density of states from given force constants (20 atoms): 2 s on 4 vCPUs (AMD EPYC).", "phonopy, phonon dispersion from given force constants (20 atoms): 1 s on 4 vCPUs (AMD EPYC).", "Together these used 9.3 vCPU-hours."]}}